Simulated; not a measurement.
{"formula": "TiIrAs", "space_group": "F-43m", "property": "Seebeck coefficient against doping and temperature", "of": {"carriers": "electrons"}, "method": {"name": "Boltzmann equation at a constant relaxation time, on r²SCAN's bands with spin–orbit coupling", "program": "The DFT code and BoltzTraP2 26.3.1", "known_error": "In our tests on 18 doped crystals with gaps under 1 eV in r²SCAN, it missed 76 measured coefficients by 24 μV/K in the median, and nine in ten by under 100."}, "notes": ["BoltzTraP2 interpolated the bands from 130 k-points that symmetry leaves distinct, and misses further points near the edges by about 1 meV.", "Each mass is that of one parabolic band with as many electrons and the same conductivity or Seebeck coefficient. Those are of the electrons alone, and count the undoped crystal's own among them.", "While one sign of carrier conducts, the coefficient depends on how the relaxation time changes with energy, and not on its length. The second set of values has scattering in proportion to the density of states, which in doped crystals missed measurements by more, nearly always falling short, and sometimes had the wrong sign.", "Doping only moves the Fermi level in the static crystal's bands, which is crude at 10²¹ per cm³. Phonon drag and polarons are left out, and whether the crystal can be so doped or so heated isn't calculated.", "The remaining notes are on the crystal's structure and ground state.", "The gap in r²SCAN is typically 20 to 30% too narrow, by our tests.", "With spin–orbit coupling a gap in r²SCAN is usually too narrow, so it needn't be nearer the real one than the gap without."], "caution": "Some of these results are doubtful; see the notes after them.", "values": {"net_doping_per_cm3": [1e+18, 1e+19, 1e+20, 1e+21], "seebeck_coefficient_microvolt_per_K": {"300 K": [-474, -297, -166, -100], "600 K": [-688, -492, -311, -171], "900 K": [-556, -584, -394, -218]}, "seebeck_coefficient_with_scattering_by_density_of_states_microvolt_per_K": {"300 K": [-301, -121, -34, -3], "600 K": [-479, -285, -116, -31], "900 K": [-406, -394, -208, -71]}, "conductivity_over_relaxation_time_1e18_per_ohm_m_s": {"300 K": [0.064, 0.6, 4.9, 38], "600 K": [0.042, 0.42, 4.0, 33], "900 K": [0.044, 0.32, 3.1, 28]}, "undoped_seebeck_coefficient_microvolt_per_K": {"600 K": -187, "900 K": -90}, "undoped_seebeck_coefficient_with_scattering_by_density_of_states_microvolt_per_K": {"600 K": -353, "900 K": -43}, "undoped_conductivity_over_relaxation_time_1e18_per_ohm_m_s": {"600 K": 0.00054, "900 K": 0.03}, "undoped_carriers_of_each_sign_per_cm3": {"600 K": 7500000000000000.0, "900 K": 5e+17}, "fermi_level_above_the_conduction_band_bottom_eV": {"300 K": [-0.05, 0.01, 0.09, 0.21], "600 K": [-0.22, -0.1, 0.02, 0.17], "900 K": [-0.42, -0.26, -0.08, 0.12]}, "conductivity_mass_in_electron_masses": {"300 K": [0.44, 0.47, 0.58, 0.75], "600 K": [0.67, 0.68, 0.71, 0.85], "900 K": [0.89, 0.89, 0.91, 1.0]}, "seebeck_mass_in_electron_masses": {"300 K": [0.86, 1.0, 1.5, 3.6], "600 K": [2.3, 2.3, 2.6, 3.7], "900 K": [3.2, 3.2, 3.3, 3.7]}, "highest_power_factor_over_relaxation_time_1e10_W_per_m_K2_s": {"300 K": 38, "600 K": 97, "900 K": 130}, "doping_at_that_power_factor_per_cm3": {"300 K": 1e+21, "600 K": 1e+21, "900 K": 1e+21}, "seebeck_coefficient_at_that_power_factor_microvolt_per_K": {"300 K": -100, "600 K": -171, "900 K": -218}, "gap_of_these_bands_eV": 0.98}, "structure": {"cell": {"a": 5.901}, "sites": [["Ti", "4a", 0, 0, 0], ["Ir", "4c", 0.25, 0.25, 0.25], ["As", "4b", 0.5, 0.5, 0.5]], "relaxed_in": "r²SCAN", "starting_structure": "a calculated one from the Open Quantum Materials Database"}, "ground_state": {"method": "r²SCAN", "program": "dft", "energy_above_hull_meV_per_atom": 0, "magnetic_order": "none"}, "notes_on_the_results": {"notes": ["The undoped crystal's own electrons and holes change the coefficient by 10 μV/K or more up to 10¹⁸ per cm³ at 900 K, and the second set's often at heavier doping and lower temperature too. Those values hang on the gap, and on giving electrons and holes the same relaxation time. r²SCAN usually makes a gap too narrow. HSE06 gives these bands a gap of 1.42 eV.", "The bands have a gap of 0.98 eV, against a gap of 1.13 eV without spin–orbit coupling.", "Within 0.3 eV of their bottom, the conduction bands have minima at Γ (one valley), at X (3 valleys, 0.06 eV higher), at a point near k = (0.62, 0.62, 0) (12 valleys, in one spin–orbit branch, 0.17 eV higher) and at a point near k = (0.6, 0.6, 0) (12 valleys, in one spin–orbit branch, 0.22 eV higher). Here k is in the reciprocal axes of the conventional cell. Valleys with a barrier of under 15 meV between them count as one. Where the coupling parts the spins, a valley that is named for a point may lie beside it.", "The undoped values hang on the gap, and the coefficient above all on the assumption that electrons and holes have the same relaxation time. At 600 K they hold only for a perfect crystal, since a real one's defects can outnumber so few carriers. At 300 K the gap is too wide for the sums to give them.", "The highest power factor is sought among the dopings of 10¹⁷ to 10²¹ per cm³ that give the coefficient the carriers' own sign, and leave the Fermi level within 0.5 eV of the gap. At 300, 600 and 900 K it is still rising at one of those limits."]}, "run_times": {"this_property": ["r²SCAN+SOC single point with band energies, 3 runs (3 atoms, 6×6×6 k-mesh): from 7 s (bands at 17 k-points) to 14 s (bands at 114 k-points) on 4 vCPUs (AMD EPYC), summing to 30 s.", "BoltzTraP2, band interpolation and Boltzmann transport (3 atoms, 14 bands, 130 irreducible k-points): 15 s on 4 vCPUs (Intel Xeon).", "BoltzTraP2, band interpolation and search for valleys (3 atoms, 14 bands, 130 irreducible k-points): 5 s on 4 vCPUs (Intel Xeon).", "Together these used 3.3 vCPU-minutes."]}}